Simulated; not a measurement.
{"formula": "RbK4CuO2Se", "space_group": "P4/mmm", "property": "spin–orbit splittings at the band edges", "method": {"name": "r²SCAN with spin–orbit coupling", "program": "dft", "known_error": "In our tests on 11 semiconductors with no atom heavier than tellurium, r²SCAN's split-off energies were typically 5% under the measured ones (in Carrier and Wei, arXiv:cond-mat/0403409), while its gaps are usually too narrow, and its spin splittings have had only one test against measurement (Sakano et al., arXiv:1205.3005)."}, "notes": ["The bands, and so the gap, were made self-consistent with spin–orbit coupling, with no atom moved.", "The crystal has an inversion, which with time reversal keeps every level twofold, so no band's spins are split.", "The remaining notes are on the crystal's structure and ground state.", "r²SCAN+rVV10 puts Cu's and Ag's filled d levels too high, so such a compound's gap is typically 0.6 to 1.1 eV too narrow, and can close."], "values": {"r²SCAN_gap_without_the_coupling_eV": 1.49, "r²SCAN_gap_with_the_coupling_eV": 1.45, "valence_top_at": "Z", "conduction_bottom_at": "Γ", "valence_spin_splitting_meV": 0, "valence_spin_splitting_coefficient_α_eV_Å": 0, "conduction_spin_splitting_meV": 0, "conduction_spin_splitting_coefficient_α_eV_Å": 0}, "structure": {"cell": {"a": 5.227, "c": 9.019}, "sites": [["Rb", "1a", 0, 0, 0], ["K", "4i", 0, 0.5, 0.2581], ["Cu", "1b", 0, 0, 0.5], ["O", "2g", 0, 0, 0.3028], ["Se", "1c", 0.5, 0.5, 0]], "relaxed_in": "r²SCAN+rVV10", "starting_structure": "a calculated one from the Open Quantum Materials Database"}, "ground_state": {"method": "r²SCAN+rVV10", "program": "dft", "energy_above_hull_meV_per_atom": 0, "magnetic_order": "none"}, "notes_on_the_results": {"notes": ["Without the coupling, neither edge is a threefold level that lies clear of the other bands, so no split-off energy is given."]}, "run_times": {"this_property": ["r²SCAN single point, 2 runs (9 atoms): 12 s (36 k-points) and 13 s (150 k-points) on 4 vCPUs (Intel Xeon).", "r²SCAN single point with band energies, 2 runs (9 atoms, 36 k-points): 9 s (bands at 18 k-points) and 14 s (bands at 44 k-points) on 4 vCPUs (Intel Xeon).", "r²SCAN+SOC single point with band energies (9 atoms, 36 k-points, with a search for the band edges over many further k-points): 21 s on 16 vCPUs (Intel Xeon).", "Together these used 8.8 vCPU-minutes."]}}